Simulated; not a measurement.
{"formula": "P4N4F8", "space_group": "P2_1/c", "property": "Bader charges", "method": {"name": "r²SCAN+rVV10, with Bader's analysis of the density", "program": "our DFT code", "known_error": "In our tests on over 100 crystals, our DFT code's and VASP's mean charges of an element differed by 0.01 e in the median, and by about 0.3 e at most, in perchlorates, where our DFT code's match a calculation with all the electrons."}, "notes": ["A Bader charge is not an oxidation state: in a salt it's usually smaller, and in an alloy it also counts how the atoms share the space.", "Our own script averages the atoms' charges, and gives any maximum of the density on a bond between two like atoms of a non-metal or metalloid to those atoms.", "The remaining notes are on the crystal's structure and ground state.", "In a crystal of molecules, the gap in r²SCAN+rVV10 was typically 35 to 45% narrower than by G₀W₀ in our tests."], "caution": "The crystal's structure or ground state is in some doubt; see the notes after the results.", "structure": {"cell": {"a": 4.676, "b": 13.396, "c": 7.215, "beta": 108.86}, "sites": [["P", "4e", 0.0609, 0.1206, 0.189], ["P", "4e", 0.3528, 0.5713, 0.7108], ["N", "4e", 0.2155, 0.6102, 0.4987], ["N", "4e", 0.2817, 0.0333, 0.2769], ["F", "4e", 0.0589, 0.6585, 0.1493], ["F", "4e", 0.3094, 0.6498, 0.855], ["F", "4e", 0.2507, 0.2119, 0.1707], ["F", "4e", 0.3009, 0.0781, 0.7392]], "relaxed_in": "r²SCAN+rVV10", "starting_structure": "a calculated one from the Materials Project"}, "values": {"mean_charges_e": {"P": 3.85, "N": -2.21, "F": -0.82}, "mean_basin_volumes_Å3": {"P": 3.0, "N": 18.9, "F": 15.5}}, "ground_state": {"method": "r²SCAN+rVV10", "program": "our DFT code", "energy_above_hull_meV_per_atom": 0, "magnetic_order": "none"}, "notes_on_the_results": {"notes": ["The remaining notes are on the crystal's structure and ground state.", "The crystal's relaxation moved far from the starting structure."]}, "run_times": {"this_property": ["Our DFT code, r²SCAN+rVV10 single point with Bader charges (32 atoms, 96 k-points): 59 s on 16 vCPUs (Intel Xeon)."]}}